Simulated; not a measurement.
{"formula": "CuAg2Au", "space_group": "P4/nmm", "property": "orbital make-up of the electronic states", "method": {"name": "r²SCAN, with Löwdin's projections of the states", "program": "our DFT code", "known_error": "In our tests on 61 crystals, our DFT code and VASP agreed within 0.05 eV on a centre and 1 point on a share nine times in ten, but another choice of orbitals often changes a share by 10 to 60% of itself, and typically moves a centre by 0.1 eV, or by 0.3 for an early metal's d and 0.7 for a metal's p."}, "notes": ["Our DFT code projects the states on free atoms' orbitals, made orthogonal by Löwdin's method, and our own script averages over energy, so counts and shares are approximate.", "A shell's centre is the mean energy of the middle 80% of its filled states, over all its element's atoms, and its marks are the means around their 10% and 90% points. Its count includes its share of the bonds, so a formally empty shell has one too.", "Energies are from the Fermi level, and states are counted down to −12 eV. A shell may have gaps between its marks, so its centre is a mean and needn't be a level. Weight in a distant band can pull a mark far out, and the centre too.", "Densities of states are of both spins, and are converged to about 5%, except beside narrow peaks and in dips. Those at the Fermi level are averaged over about 0.1 eV, so beside a steep edge they take in its tail.", "These states are calculated without spin–orbit coupling, which would split Au 5d."], "caution": "Some of these results are doubtful; see the notes after them.", "structure": {"origin_choice": 2, "cell": {"a": 4.126, "c": 7.463}, "sites": [["Cu", "2a", 0.75, 0.25, 0], ["Ag", "2b", 0.75, 0.25, 0.5], ["Ag", "2c", 0.25, 0.25, 0.2296], ["Au", "2c", 0.25, 0.25, 0.7767]], "relaxed_in": "r²SCAN", "starting_structure": "a calculated one from the Alexandria database"}, "values": {"filled_shells": {"Cu 3d": {"electrons_per_atom": 9.8, "centre_eV": -2.51, "lower_mark_eV": -4.5, "upper_mark_eV": -1.9}, "Ag 4d": {"electrons_per_atom": 9.9, "centre_eV": -4.81, "lower_mark_eV": -6.3, "upper_mark_eV": -3.2}, "Au 5d": {"electrons_per_atom": 9.8, "centre_eV": -4.66, "lower_mark_eV": -6.2, "upper_mark_eV": -2.6}}, "states_at_the_fermi_level_per_eV_per_atom": 0.27, "mean_states_per_eV_per_atom_in_ranges_from_the_fermi_level": {"−1.5 to 0 eV": 0.27, "−0.3 to 0 eV": 0.24, "0 to 0.3 eV": 0.26, "0 to 1.5 eV": 0.26}, "shares_at_the_fermi_level_percent": {"Cu 3d": 9, "Ag 4d": 8, "Au 5d": 7, "the rest": 77}, "states_at_the_fermi_level_per_eV_per_atom_of_its_element": {"Cu 3d": 0.096, "Ag 4d": 0.044, "Au 5d": 0.071}}, "ground_state": {"method": "r²SCAN", "program": "our DFT code", "energy_above_hull_meV_per_atom": 29, "magnetic_order": "none"}, "notes_on_the_results": {"notes": ["Within 1.5 eV of the Fermi level the density of states, per eV and atom and averaged over about 0.1 eV, is highest (0.32) at the lower end of that range. Within 1.5 eV of the Fermi level it is lowest (0.24) at −0.25 eV.", "The rest of the states lies in shells that aren't named, such as most elements' outer s, or in no orbital, as between the atoms. At the Fermi level it is so large that the named shells are a poor description. Most metals' empty p shells aren't projected on, so their neighbours' counts and shares take in part of that weight."]}, "run_times": {"this_property": ["Our DFT code, r²SCAN single point with density of states (8 atoms, 405 k-points, 2,304-point k-mesh for the density of states): 17 s on 16 vCPUs (AMD EPYC)."]}}